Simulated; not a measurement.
{"formula": "Pt2PdSn", "space_group": "P4/mmm", "property": "surface energy and work function", "of": {"face": "(1 1 1)", "termination": "Pt2PdSn, with Pt2PdSn at 2.32 Å beneath it as cut"}, "method": {"name": "r²SCAN on a slab", "program": "dft", "known_error": "In our r²SCAN tests, work functions were 0.2 eV too low on average and up to 0.7 (37 faces of 16 crystals), and five elements' mean surface energies within 21% of measurement; compounds' are untested."}, "notes": ["The surface stress is rough: in our test on one face of a metal, it went from 0.8 to 1.9 N/m with the mesh and the thickness.", "The cut breaks 14.3 Pt–Pd (2.84 Å), 14.3 Pt–Sn (2.84 Å), 7.2 Pd–Sn (2.84 Å) and 7.2 Pt–Pt (2.84 Å) bonds per nm², for the two new faces together.", "The slab is bare and stoichiometric. A learned potential (PET-OMat) chose its cut and starting positions, from which r²SCAN relaxed it. A reconstruction may have been missed, and no other thickness was tried.", "The values leave out spin–orbit coupling."], "values": {"surface_energy_J_per_m2": 1.41, "work_function_eV": 5.03, "tensile_surface_stress_averaged_over_directions_N_per_m": 3.3, "outer_atoms_move_out_from_slab_middle_A": {"Pt": -0.07, "Sn": 0.08, "Pd": 0.03}}, "structure": {"cell": {"a": 4.014, "c": 4.016}, "sites": [["Pt", "2e", 0, 0.5, 0.5], ["Pd", "1a", 0, 0, 0], ["Sn", "1c", 0.5, 0.5, 0]], "relaxed_in": "r²SCAN", "starting_structure": "a calculated one from the Alexandria database", "slab": {"atoms": 28, "thickness_A": 16.2, "surface_cell": {"a": 5.68, "b": 5.68, "gamma": 60.0}}}, "ground_state": {"method": "r²SCAN", "program": "dft", "energy_above_hull_meV_per_atom": 0, "magnetic_order": "none"}, "run_times": {"this_property": ["The learned potential PET-OMat, first guess at the structure, which DFT may not use (4 atoms): 9 s on 4 vCPUs (Intel Xeon).", "The learned potential PET-OMat, screening and relaxations of candidate slabs, 3 runs (at most 112 atoms): from 27 s (1 face) to 82 s (13 faces) on 16 vCPUs, summing to 2.4 min.", "r²SCAN relaxation in a fixed cell, 5 runs (cell with vacuum): from 20 s (32 atoms, 49 k-points, 4 steps) to 99 s (32 atoms, 49 k-points, 6 steps) on 16 vCPUs, summing to 3.7 min.", "r²SCAN single point, 5 runs: from 7 s (8 atoms, 1,700 k-points) to 73 s (32 atoms, 100 k-points, cell with vacuum) on 16 vCPUs, summing to 4.2 min.", "r²SCAN single point, 5 runs: from 18 s (4 atoms, 3,332 k-points) to 83 s (16 atoms, 196 k-points, cell with vacuum) on 4 vCPUs (Intel Xeon), summing to 3.5 min.", "Together these used 3.0 vCPU-hours.", "These runs were for 5 cuts of its faces together."]}}